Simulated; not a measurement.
{"formula": "C17H16Br2N2", "space_group": "P2_1", "property": "refractive index and optical absorption", "method": {"name": "r²SCAN+rVV10 by independent particles, moved to HSE06's gap, without excitons, local fields, phonons or spin–orbit coupling", "program": "dft", "known_error": "In our tests on three crystals of molecules or rare-gas atoms the refractive index was 6 to 9% too high, partly because their relaxed cells are denser than the measured ones."}, "notes": ["Local fields, which are strong in a molecule or a molecular ion, would lower the index most along its bonds, and can halve the birefringence.", "The onsets rest on HSE06's gap, which is too narrow in such crystals, and leave out excitons, which lower a real edge and so take back much of that error, or reverse it. In our two tests, that gap lay 0.3 and 0.4 eV above the measured edge of absorption.", "Coordinates of k are in the reciprocal axes of the conventional cell.", "The remaining notes are on the crystal's structure and ground state.", "In a crystal of molecules, the gap in r²SCAN+rVV10 was typically 35 to 45% narrower than by G₀W₀ in our tests."], "structure": {"cell": {"a": 7.613, "b": 8.228, "c": 11.872, "beta": 96.67}, "sites": [["C", "2a", 0.0325, 0, 0.4385], ["C", "2a", 0.0078, 0.4632, 0.4531], ["C", "2a", 0.0414, 0.5259, 0.7723], ["C", "2a", 0.0886, 0.4748, 0.6571], ["C", "2a", 0.1262, 0.9804, 0.649], ["C", "2a", 0.1756, 0.4011, 0.4422], ["C", "2a", 0.2534, 0.4031, 0.6468], ["C", "2a", 0.2738, 0.7987, 0.9036], ["C", "2a", 0.2795, 0.3589, 0.8455], ["C", "2a", 0.2935, 0.3688, 0.5372], ["C", "2a", 0.3118, 0.6459, 0.8606], ["C", "2a", 0.3415, 0.5591, 0.1623], ["C", "2a", 0.3863, 0.9303, 0.8996], ["C", "2a", 0.4119, 0.2606, 0.185], ["C", "2a", 0.4549, 0.414, 0.1474], ["C", "2a", 0.4743, 0.6288, 0.8167], ["C", "2a", 0.4767, 0.9688, 0.2336], ["H", "2a", -0.0059, 0.6513, 0.768], ["H", "2a", 0.0637, 0.0125, 0.7243], ["H", "2a", 0.0664, 0.9505, 0.2029], ["H", "2a", 0.1612, 0.0513, 0.4284], ["H", "2a", 0.1958, 0.8652, 0.6671], ["H", "2a", 0.2263, 0.0713, 0.6366], ["H", "2a", 0.1788, 0.2637, 0.8381], ["H", "2a", 0.2128, 0.3738, 0.359], ["H", "2a", 0.202, 0.5269, 0.1571], ["H", "2a", 0.2879, 0.2431, 0.2201], ["H", "2a", 0.3567, 0.6503, 0.0975], ["H", "2a", 0.3498, 0.0463, 0.9331], ["H", "2a", 0.3764, 0.3348, 0.9187], ["H", "2a", 0.3757, 0.9068, 0.1756], ["H", "2a", 0.3814, 0.6152, 0.2449], ["H", "2a", 0.42, 0.9907, 0.3126], ["N", "2a", 0.1918, 0.5137, 0.8615], ["N", "2a", 0.3706, 0.3603, 0.7442], ["Br", "2a", 0.0597, 0.8353, 0.9681], ["Br", "2a", 0.4902, 0.7626, 0.4839]], "relaxed_in": "r²SCAN+rVV10", "starting_structure": "a measured one from the Crystallography Open Database"}, "values": {"refractive_index_at_long_wavelengths": 1.8, "electronic_permittivity": 3.25, "refractive_index_at_589_nm": 1.85, "refractive_index_at_589_nm_by_polarisation": {"along b": 1.79, "at 24° from c": 1.79, "at 17° from a": 1.96}, "birefringence_at_long_wavelengths": 0.159, "birefringence_at_589_nm": 0.176, "abbe_number": 24, "onset_of_direct_absorption_at_1_per_μm_eV": 4.31, "onset_above_band_gap_eV": 0.01, "onset_of_direct_absorption_at_10_per_μm_eV": 4.87, "direct_absorption_at_589_nm_per_μm": 0, "efficiency_of_an_ideal_solar_cell_0.5_μm_thick_by_direct_absorption_percent": 0.0}, "ground_state": {"method": "r²SCAN+rVV10", "program": "dft", "energy_above_hull_meV_per_atom": 253, "magnetic_order": "none"}, "notes_on_the_results": {"notes": ["Every transition is moved up by 0.88 eV, which makes the least direct gap 4.31 eV, as in HSE06. That is also its band gap.", "The transition across r²SCAN+rVV10's least direct gap, at a point near k = (0.04, 0, −0.16), is weak: its Kane energy 2|p|²/m is 0.25 eV, as a mean over polarisations. The first transition at that point whose mean Kane energy is 1 eV or more lies 0.78 eV higher.", "Some polarisation reaches 1 per μm at 4.31 eV, and at 4.62 eV all of them do, a spread of 0.31 eV. The first polarisation lies at 39° from a and the last at 46° from c, 90° apart.", "Up to 11 eV, the mean ε₂, smoothed by 0.1 eV, has peaks of 4.6 at 5.5 eV and 4.5 at 5.9 eV."]}, "run_times": {"this_property": ["HSE06 single point with band energies (74 atoms, 8 k-points, bands at 5 k-points): 64 s on 32 vCPUs (Intel Xeon).", "r²SCAN+rVV10 single point with independent-particle optics (74 atoms, 24 k-points, 12-point k-mesh for the optics, 287 bands, k·p interpolation between the k-points): 57 s on 16 vCPUs (AMD EPYC).", "r²SCAN+rVV10 single point with independent-particle optics (74 atoms, 24 k-points, 1 k-point for the optics, 104 empty bands): 43 s on 16 vCPUs (AMD EPYC).", "Together these used 61 vCPU-minutes."]}}